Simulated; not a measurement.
{"formula": "Ag2CuF6", "space_group": "P2_1/c", "property": "lattice thermal conductivity", "of": {"temperature_K": 600}, "method": {"name": "the phonons' Boltzmann equation with three-phonon, four-phonon and isotope scattering but none by electrons or spins, and wave-like tunnelling between branches, on forces from r²SCAN", "program": "The DFT code, phono3py 4.13 and FourPhonon 1.3, with our own scripts for the force constants", "known_error": "In our tests near 300 K, some in PBEsol, crystals that were too anharmonic for this method or had imaginary modes came out at 0.3 to 4 times the measured value."}, "notes": ["Ag and Cu are ordered here on sites with like surroundings, over which a real sample may mix them at random. The conductivity is the ordered model's. Scattering by disorder is left out, so the disordered alloy's may be several times lower, above all where it mixes unlike masses.", "The forces are those of the antiferromagnetic state that was calculated, at 0 K. Heat that the spins carry is left out, and so is their scattering of phonons. That scattering would lower the lattice's part, above all where the spins are disordered. In r²SCAN the crystal has no gap, or one of under 0.1 eV. Heat that electrons carry, which is most of a good metal's, is left out, and so is their scattering of phonons. In our test, InAs, InSb and black phosphorus, whose calculated gaps are under 0.1 eV, came within 13% of their measured conductivities. Cu, TiC and θ-TaN came within 15% of the lattice's part in published calculations that have that scattering, but W was 4 times as high. Al was about 2 to 3.5 times as high as published even without it. TiN, HfN, TaC and NbC, which were checked for their high values, were 4 to 9 times as high as published lattice parts.", "An element's sites are numbered in the order in which the structure lists them.", "The supercells' electrons are smeared by 0.2 eV, which weakens any anomaly that comes from the Fermi surface.", "Wavevectors q are in the reciprocal axes of the conventional cell.", "The remaining notes are on the crystal's structure and ground state.", "r²SCAN can choose the wrong magnetic order, or give one to a crystal that really has none."], "caution": "Some of these results are doubtful; see the notes after them.", "structure": {"cell": {"a": 4.849, "b": 4.848, "c": 11.042, "beta": 109.87}, "sites": [["Ag", "4e", 0.3325, 0.0141, 0.3348], ["Cu", "2a", 0, 0, 0], ["F", "4e", 0.0706, 0.6859, 0.3617], ["F", "4e", 0.2589, 0.2167, 0.4921], ["F", "4e", 0.3548, 0.6761, 0.6616]], "relaxed_in": "r²SCAN", "starting_structure": "a calculated one from the Open Quantum Materials Database"}, "values": {"conductivity_W_per_m_K": null}, "ground_state": {"method": "r²SCAN", "program": "dft", "energy_above_hull_meV_per_atom": 19, "magnetic_order": "antiferromagnetic"}, "notes_on_the_results": {"notes": ["The conductivity isn't settled, since in displacements as large as thermal motion's at 600 K the cubic forces are 35.2% of the harmonic ones, and we trust force constants of the lattice at rest only up to 30%. The fitted force constants give no imaginary phonon.", "Its phonons' widths are on average 14.7% of their frequencies, where we trust this perturbation theory only up to 8%. The solution itself came to 1.07 W/(m K), as a mean over directions. That and the figures below may be far off, and count as no values. In our tests, crystals that were too anharmonic mostly came out at 0.4 to 0.9 times their measured conductivities, but CuI at 4 times. The force constants were fitted to the forces in 40 randomly displaced supercells, without the long-range forces of Born charges, which need a gap.", "By direction, the solution came to 1.16 W/(m K) along a, 1.13 along b and 1.18 along c, and its principal values are 0.67, 1.13 and 1.42. The lowest lies 34° from the normal to b and c.", "The heat capacity is 2.96 MJ/(m³ K). In displacements as large as classical thermal motion's, the cubic forces are 35% of the harmonic ones. The strongest bonds set that figure, which says little of a loosely held atom. Over all the modes, most of which carry little heat, the phonons' widths are on average 14.7% of their frequencies. Four-phonon collisions make 25% of the scattering of those that carry the heat.", "Half of the heat is carried by phonons below 50 cm⁻¹, and nine tenths below 224, in a spectrum that reaches 492 and whose widest gap runs from 412 to 451. Half is carried by free paths of over 2.0 nm, in modes that hold 2.1% of the heat capacity. Half is carried by phonons that are faster than 1.7 km/s, and half by those that live longer than 1.1 ps. These medians follow whichever modes still carry the heat, so more scattering can raise them. Those figures are of the mean over directions. In the worst one, half of the heat is carried by modes that hold 1.4% of the heat capacity, and the carriers' velocities have a median component that way of 0.91 km/s, and their lifetimes a median of 0.99 ps. In the best, those are 1.2%, 1.5 km/s and 1.2 ps.", "By frequency, in steps of 50 cm⁻¹ from zero, the shares of the heat are 50, 28, 8, 3, 2, 3 and 2%, with 3% above 350. By branch, counted from the lowest at each wavevector, the first 6 carry 21, 23, 14, 5, 3 and 3%, and the other 48 together 31%.", "These are the 8 modes with the largest shares of the heat on this mesh of 405 wavevectors, each with its number of equivalent wavevectors, its frequency, speed and lifetime, and their joint share: branch 2 at q = (0, 0, 1/5), ×2, 13 cm⁻¹, 2.2 km/s, 19 ps, 2.6%; branch 3 at q = (0, 1/9, 0), ×2, 29 cm⁻¹, 3.7 km/s, 3.7 ps, 1.8%; branch 1 at q = (1/9, 0, −1/5), ×2, 14 cm⁻¹, 1.7 km/s, 16 ps, 1.5%; branch 2 at q = (1/9, 0, −1/5), ×2, 28 cm⁻¹, 3.2 km/s, 4.4 ps, 1.5%; branch 2 at q = (0, 1/9, 1/5), ×4, 25 cm⁻¹, 3.0 km/s, 2.6 ps, 1.3%; branch 2 at q = (1/9, 1/9, −1/5), ×4, 21 cm⁻¹, 2.1 km/s, 5.2 ps, 1.3%; branch 2 at q = (0, 1/9, 0), ×2, 25 cm⁻¹, 3.1 km/s, 3.7 ps, 1.3%; branch 1 at q = (1/9, 1/9, −1/5), ×4, 15 cm⁻¹, 1.6 km/s, 9.2 ps, 1.2%. The modes nearest Γ also stand for the longer waves that the mesh misses, so their shares, and those of the lowest frequencies, depend on the mesh. The four-phonon rates are sampled at random, so the lifetime and share of a mode that is scattered mostly that way can be far off.", "It would be 16% higher without four-phonon scattering, the same with one isotope of each element, and 1% lower by relaxation times, which treat every collision as resisting the flow. Tunnelling between modes gives 55% of it, or 0.59 W/(m K), which is left out of the shares of the heat above. Our own correction for the longest sound waves, which phono3py's mesh samples poorly, gives 4% of the conductivity. In grains of 100 nm, whose walls scatter every phonon, it is 1.05 W/(m K), or 98% as much. That includes 0.59 W/(m K) of tunnelling, which was calculated again with the walls' scattering added to the modes' widths. Of the heat in those grains, tunnelling aside, half is carried below 52 cm⁻¹ and nine tenths below 236, and the lowest three branches carry 56%. With tunnelling, the conductivity within such a grain is 1.13 W/(m K) along a, 1.10 along b and 1.15 along c. Tunnelling isn't calculated again for the mean values without four-phonon scattering and with one isotope of each element, but is held at 0.59 W/(m K).", "By the fitted force constants, the lowest optical mode at Γ is 45 cm⁻¹, with 99% of its kinetic energy on F (42% on F2 and 34% on F1); and the lowest mode of the waves that double the cell, at q = (0, 0, 1/2), is 26 cm⁻¹, moving the atoms mostly along a, with 56% of its kinetic energy on Ag, 30% on F (11% on F1) and 14% on Cu. Under 40 cm⁻¹ the fit can be off by tens of cm⁻¹, and can hide a weak instability. A mode can be low because its atoms are heavy, so these shares needn't show which atom is held most loosely.", "At 600 K its phonons are strongly damped. Heat then also shifts their frequencies, which is left out, and can change the value by a third or more.", "A separate calculation of its harmonic spectrum, by frozen waves, found no imaginary mode at its own wavevectors.", "The remaining notes are on the crystal's structure and ground state.", "The crystal's relaxation began in space group P4_2/mnm with 18 atoms in the primitive cell, and didn't keep that symmetry.", "Against the structure on which the magnetic orders were first compared, the lowest one's relaxation strains the crystal by up to 6.4% and shifts atoms by up to 0.21 Å.", "Without a U, the gap in r²SCAN of a compound with moments on an open d shell can be several times too narrow."]}, "run_times": {"this_property": ["Drawing of randomly displaced supercells: 3 s on 4 vCPUs (Intel Xeon).", "r²SCAN single point, 44 runs (spin-polarised): from 77 s (108 atoms, 10 k-points) to 6.8 min (180 atoms, 18 k-points) on 16 vCPUs (AMD EPYC), summing to 3.0 h.", "phono3py and FourPhonon, phonon Boltzmann transport with three-phonon scattering and randomly sampled four-phonon processes, after a fit of force constants to given forces (18 atoms, 405 three-phonon q-points): 5.3 min on 16 vCPUs (Intel Xeon).", "Together these used 49 vCPU-hours."]}}